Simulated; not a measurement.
{"formula": "Bi2Fe4O9", "space_group": "Pbam", "property": "relaxed structure and ground state", "method": {"name": "PBE", "program": "VASP 6.6.1", "in_general": "The crystal is relaxed with density functional theory in VASP, a plane-wave PAW code, using PBE, a GGA functional, with spin. DFT starts from a learned potential's guess (PET-MAD or PET-OMat) where that lies near the starting structure, and from the starting structure too where the guess goes far. A few collinear magnetic orders are tried wherever a moment survives, and the relaxation keeps the starting symmetry unless such an order lowers it. All this is at 0 K, for perfectly ordered crystals, without zero-point energy, spin–orbit coupling, a Hubbard U or long-range dispersion forces. VASP gives the energies, forces and stresses, and our own optimiser moves the atoms and the cell, with the stress corrected for the finite cutoff.", "caveats": ["Spin–orbit coupling, which is left out, may narrow or close this gap. In our tests on 266 insulators with bismuth, pooled over methods from PBE and r²SCAN to hybrids and G₀W₀, it took 0.45 eV off the gap in the median, and up to 1.7."]}, "values": {"volume_Å3_per_atom": 13.97, "density_g_per_cm3": 6.22, "formation_energy_eV_per_atom": -1.253, "band_gap_eV": 0.72, "least_direct_gap_eV": 0.74, "magnetic_order": "antiferromagnetic", "net_spin_moment_μB_per_formula_unit": 0.0, "largest_atomic_spin_moment_μB": 3.55}, "structure": {"cell": {"a": 8.041, "b": 8.597, "c": 6.062}, "sites": [["Bi", "4g", 0.1851, 0.317, 0], ["Fe", "4e", 0, 0, 0.2626], ["Fe", "4h", 0.146, 0.6584, 0.5], ["O", "2d", 0, 0.5, 0.5], ["O", "4g", 0.1528, 0.0622, 0], ["O", "4h", 0.1411, 0.085, 0.5], ["O", "8i", 0.1211, 0.7893, 0.2455]], "relaxed_in": "PBE", "starting_structure": "a measured one from the Crystallography Open Database", "before_relaxation": {"space_group": "Pbam", "cell": {"a": 7.905, "b": 8.428, "c": 6.005}, "sites": [["Bi", "4g", 0.1761, 0.3285, 0], ["Fe", "4e", 0, 0, 0.257], ["Fe", "4h", 0.149, 0.666, 0.5], ["O", "2d", 0, 0.5, 0.5], ["O", "4g", 0.143, 0.085, 0], ["O", "4h", 0.137, 0.082, 0.5], ["O", "8i", 0.127, 0.802, 0.243]]}}, "measured": ["Measured at an unlisted temperature: a = 7.905 Å, b = 8.428 Å and c = 6.005 Å (Niizeki and Wachi, Zeitschrift für Kristallographie 127, 173, 1968; COD 9008148). The relaxed volume is 4.8% larger. In the measured cell, the relaxed fractional coordinates put every atom within 0.21 Å of its measured place."], "notes_on_the_results": {"notes": ["Relaxed Bi₂Fe₄O₉: space group Pbam, 30 atoms in the primitive cell, 13.97 Å³ per atom, 6.22 g/cm³", "Neighbours: Bi has 6 O (3 at 2.17 to 2.21, 1 at 2.48 and 2 at 3.02 Å). Fe1 has 6 O (2 at 1.97, 2 at 2.06 and 2 at 2.08 Å) [FeO₆ octahedron, angles 80 to 97°]. Fe2 has 4 O (1 at 1.80, 1 at 1.82 and 2 at 1.92 Å) [FeO₄ tetrahedron]. O1 has 2 Fe at 1.80 Å (180° apart). O2 has 2 Fe at 2.08 Å and 2 Bi at 2.21 and 2.48 Å. O3 has 3 Fe (1 at 1.82 and 2 at 1.97 Å). O4 has 2 Fe at 1.92 and 2.06 Å and 2 Bi at 2.17 and 3.02 Å. The shortest Fe–Fe distance is 2.88 Å and Bi–Fe 3.38 Å.", "DFT ends in this structure both from the starting structure and from a learned potential's guess.", "Formation energy: −1.253 eV per atom, from rhombohedral Bi (space group R-3m), ferromagnetic bcc Fe (space group Im-3m) and O₂ molecules.", "Magnetism: antiferromagnetic, with no net moment. Spins are parallel out to 2.88 Å, and opposed in all of the Fe1–Fe1 pairs at 3.18 Å and in 3/4 of the Fe1–Fe2 pairs at 3.47 Å. The pairs that O bridges at over 140° are Fe–O–Fe at 3.60 Å (180°), all opposed. The moments within atomic spheres, whose radii are about 0.4 of each atom's shortest bond and so grow with it, are Fe1 ±3.55; Fe2 ±3.23 and ±3.12; O3 ±0.06; O4 ±0.17 and 0.00 μB.", "This is the lowest state found from 46 collinear starts. On one structure close to the final one, rougher runs with fewer k-points give the states these energies in meV per Fe, by the share of pairs that are opposed: this order (none of Fe1–Fe1 at 2.88 Å, all at 3.18 Å, 3/4 of Fe1–Fe2 at 3.47 Å, all of Fe2–Fe2 at 3.60 Å, none of Fe1–Fe2 at 5.56 Å and 1/4 at 5.60 Å), −457; none of Fe1–Fe1 at 2.88 Å, none at 3.18 Å, 3/4 of Fe1–Fe2 at 3.47 Å, all of Fe2–Fe2 at 3.60 Å, none of Fe1–Fe2 at 5.56 Å and 3/4 at 5.60 Å, −440; half of Fe1–Fe1 at 2.88 Å, half at 3.18 Å, 3/4 of Fe1–Fe2 at 3.47 Å, all of Fe2–Fe2 at 3.60 Å, 1/4 of Fe1–Fe2 at 5.56 Å and 3/4 at 5.60 Å, −427; parallel, 0. With each relaxed and with the full k-points, this state lies 318 meV per Fe below parallel spins. The list leaves out further states, from −396 up. In the list, the state at 0 is a metal.", "This order shifts atoms by up to 0.06 Å, which is averaged out in the structure above. Before that averaging, Fe1 has 6 O at 1.97 to 2.12 Å.", "Band gap (PBE): 0.72 eV, indirect. The least direct gap is 0.74 eV. That is in the zone of the magnetic cell, which is twice as large as the crystal's primitive cell and folds its bands. Spin–orbit coupling, which is left out, may narrow or close this gap. In our tests on 266 insulators with bismuth, pooled over methods from PBE and r²SCAN to hybrids and G₀W₀, it took 0.45 eV off the gap in the median, and up to 1.7."]}, "run_times": {"this_calculation": ["The learned potential PET-OMat, first guess at the structure, which DFT may not use (30 atoms): 10 s on 4 vCPUs (AMD EPYC).", "VASP, PBE single point, 57 runs: from 3.5 min to 1.7 h (both of those: 30 atoms, 54 k-points, spin-polarised, light settings) on 32 vCPUs, summing to 19 h.", "The learned potential PET-OMat, finite-difference Hessian to precondition DFT's relaxation, 8 runs: from 12 s (30 atoms) to 25 s (60 atoms) on 4 vCPUs (AMD EPYC), summing to 2.2 min.", "VASP, PBE relaxation, 8 runs (spin-polarised): from 27 min (30 atoms, 54 k-points, 5 steps) to 3.8 h (60 atoms, 16 k-points, 9 steps) on 32 vCPUs, summing to 11 h.", "VASP, PBE single point with band energies (60 atoms, 24 k-points, bands at 68 k-points, spin-polarised): 5.7 h on 32 vCPUs (AMD EPYC).", "Together these used 1158 vCPU-hours."]}}